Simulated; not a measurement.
{"property": "core-level binding energies and their shifts (XPS)", "surface": "bare RuAl(110)", "species": "thiophene (thiophene), adsorbed whole. Its S is bonded to 1 Al and 1 Ru of the surface; 4 of its C are each bonded to 1 Ru of the surface.", "structure_from": "r²SCAN+rVV10 in our DFT code relaxed it, after a search with a learned potential. It's the lowest structure found in which the adsorbate stays whole, but the search also met a lower product of a reaction. In that functional it lies at -2.21 eV from the clean slab and the free adsorbate.", "series": ["Core levels after adsorption of aromatic rings on bare RuAl(110), changing the ring", "Core levels after adsorption of thiophene on bare silicides and aluminides, changing the compound"], "slab": "The slab was cut from the bulk crystal, with 4 atomic layers. The lowest 2 are held at the bulk's places. Here its cell has 32 Ru, 32 Al, 4 C, S and 4 H in all, on 1.00 nm², which makes 1.00 of the added species per nm².", "definition": "A binding energy is the energy that takes one electron out of that atom's core shell, with the other electrons relaxed and the nuclei held, as in the main line of an X-ray photoelectron spectrum (XPS). It counts from the Fermi level. For a shift from a gas, the clean face's work function is added. A shift is this line less the other, so that a positive one is a higher binding energy. Its initial-state part is the change in the depth of the shell's Kohn–Sham level without a hole, and its final-state part is the rest, which is negative where the hole is better screened. Satellites, multiplets and vibrations are left out.", "method": "Plane-wave PAW DFT in VASP 6.6.1, in r²SCAN, RPBE and PBEsol, all on that one structure, with a cutoff of 450 eV, real-space projectors, Gaussian smearing of 0.15 eV, a Γ-centred 3×3 mesh, and the Coulomb kernel cut off across the vacuum. The PAW files are Ru, Al_GW, C, S_GW and H. Each energy is the difference of two self-consistent total energies, with and without the hole (ΔSCF). The hole is spherical and has no spin, and the rest of the core is frozen. The runs have no spin. The electron goes to the Fermi level. Our own classical correction, for a charge and its mirror image with the calculated dipole, takes out the repulsion of the hole's periodic images. Charges are Bader's, from critic2, and count the hole's own. They're only a rough guide to a shift, since a hole makes its atom's basin swell, and the border between two atoms of one element moves easily. So a species' gain of Bader electrons overstates what the hole draws from the slab, most of all where its atom is bonded to the surface. A bond here is a distance within about 0.4 Å of the sum of two covalent radii.", "scale": "The calculation gives only differences, so each functional is made to match one measured line of each element, which no shift depends on: S 2p3/2 at 170.2 eV in H2S gas (as given by Jolly, 1980); C 1s at 290.84 eV in CH4 gas (as given by Wang and Chong, 2025); Ru 3d5/2 at 280 eV from the Fermi level in ruthenium (as given by the X-Ray Data Booklet); Al 2p3/2 at 72.7 eV from the Fermi level in aluminium (as given by Preobrajenski et al., 2021).", "known_errors": "Our lab check was on faces of metals, clean and with atoms or small molecules. r²SCAN missed 19 measured shifts of the substrate's own top atoms by 0.07 eV on average, or 20% of their mean size (RPBE by 0.06 eV and PBEsol by 0.06 eV), and by 0.1 at most, and had the right sign in 15 of the 15 of 0.2 eV or more. It missed 34 binding energies by 0.20 eV on average, or 0.05% (RPBE by 0.26 eV and PBEsol by 0.27 eV), and by 0.7 at most. In a change of those from one species or surface to another it missed by 0.29 eV, or 23% of the changes' mean size. That met our own marks. It had no case like this one, with such a species on this sort of substrate, so these values' errors may be larger. The scale of Ru and Al is set in a metallic crystal, and carries over to other materials less well. On such scales r²SCAN's binding energies of gases were off from measurements by -0.1 to +0.1 eV for Sn, -1.2 to -0.3 eV for Ti, -1.1 to -0.3 eV for Cr, +0.3 to +0.4 eV for Fe and +0.2 to +0.9 eV for Co (at most 0.3%), and no other element was tested. A distance between such a line and another element's has that error too, and shifts between like compounds should be surer. On the molecules by which we chose the PAW files, r²SCAN's shifts differed on average from those of all-electron PySCF, whose whole core relaxes, by 0.29 eV for S (6%; 6 molecules; 0.05 eV in the final-state part alone), 0.05 eV for C (1%; 10 molecules; 0.03 eV in the final-state part alone), 0.34 eV for Ru (5%; 3 molecules; 0.07 eV in the final-state part alone) and 0.15 eV for Al (6%; 6 molecules; 0.09 eV in the final-state part alone). In tests on Al, Cu or Ru, a line moved by 0.02 eV on average and 0.07 at most with the holes twice as far apart, at the same coverage (6 holes, in PBEsol); by 0.01 eV on average and 0.02 at most with a finer k-mesh (6 holes, in PBEsol); by 0.04 eV on average and 0.14 at most with a cutoff of 600 eV and exact projectors (6 holes, in r²SCAN). At the top of a tall species the holes' distance moved one by 0.11 eV. No thicker slab of a metal was tested. No shift of a surface species from a free molecule was checked against measurements, and such a one also has the error of the face's vacuum level. The lines are for this coverage, and include the field of the species in the other cells. In three PBEsol tests outside metals, a quarter of the coverage moved a line by 0.14 to 0.37 eV, or 14 to 27% of the species' change to the vacuum level. A line also depends on its structure: bonds 0.02 Å shorter moved one molecule's Hf 4f by 0.22 eV.", "substrate": {"about": "Its own lines are of a hole in a supercell of 128 atoms of the bulk crystal, at the slab's calculated lattice. The scales' crystals have lattices of their own, so even a pure metal's line can differ a little from the one that sets its scale.", "binding_energy_eV": {"Ru 3d5/2": {"r²SCAN": 278.67, "RPBE": 278.71, "PBEsol": 278.68}, "Al 2p3/2": {"r²SCAN": 71.62, "RPBE": 71.71, "PBEsol": 71.67}}, "clean_face's_work_function_eV": {"r²SCAN": 4.75, "RPBE": 4.58, "PBEsol": 4.8}, "work_function_with_the_species_in_r²SCAN_eV": 4.08}, "lines": [{"line": "S 2p3/2", "atom": "S1", "which_is": "S in thiophene, bonded to 2 C, and to Ru and Al of the surface", "atoms_like_it_with_itself": 1, "bond_lengths_ang": {"C": [1.87, 1.93], "surface Ru": [2.34], "surface Al": [2.45]}, "height_over_the_clean_face's_outermost_heavy_atom_ang": 2.0, "binding_energy_eV": {"r²SCAN": 163.1, "RPBE": 163.14, "PBEsol": 163.19}, "shifts": [{"from": "free thiophene's S bonded to 2 C", "eV": {"r²SCAN": -1.99, "RPBE": -2.06, "PBEsol": -1.91}, "initial-state_part_in_r²SCAN_eV": 1.44, "final-state_part_in_r²SCAN_eV": -3.43}], "in_r²SCAN": {"bader_charge_without_and_with_the_hole_e": [-0.18, -0.26], "species'_gain_of_bader_electrons_with_the_hole": 0.89, "correction_for_the_hole's_images_already_included_eV": 0.0}}, {"line": "C 1s", "atom": "C2", "which_is": "C in thiophene, bonded to H, C and S, and to Ru of the surface", "atoms_like_it_with_itself": 2, "bond_lengths_ang": {"H": [1.1], "C": [1.52], "S": [1.87], "surface Ru": [2.15]}, "height_over_the_clean_face's_outermost_heavy_atom_ang": 1.8, "binding_energy_eV": {"r²SCAN": 284.23, "RPBE": 284.28, "PBEsol": 284.41}, "shifts": [{"from": "free thiophene's C bonded to H, C and S", "eV": {"r²SCAN": -1.74, "RPBE": -1.77, "PBEsol": -1.61}, "initial-state_part_in_r²SCAN_eV": 1.35, "final-state_part_in_r²SCAN_eV": -3.09}], "in_r²SCAN": {"bader_charge_without_and_with_the_hole_e": [-0.33, -1.06], "species'_gain_of_bader_electrons_with_the_hole": 0.9, "range_of_the_like_atoms'_initial-state_shifts_from_this_one_eV": [0.0, 0.11], "correction_for_the_hole's_images_already_included_eV": 0.0}}, {"line": "C 1s", "atom": "C3", "which_is": "C in thiophene, bonded to H and 2 C, and to Ru of the surface", "atoms_like_it_with_itself": 2, "bond_lengths_ang": {"H": [1.09], "C": [1.43, 1.47], "surface Ru": [2.17]}, "height_over_the_clean_face's_outermost_heavy_atom_ang": 2.1, "binding_energy_eV": {"r²SCAN": 284.12, "RPBE": 284.16, "PBEsol": 284.28}, "shifts": [{"from": "free thiophene's C bonded to H and 2 C", "eV": {"r²SCAN": -1.58, "RPBE": -1.6, "PBEsol": -1.44}, "initial-state_part_in_r²SCAN_eV": 1.4, "final-state_part_in_r²SCAN_eV": -2.98}], "in_r²SCAN": {"bader_charge_without_and_with_the_hole_e": [-0.07, -1.18], "species'_gain_of_bader_electrons_with_the_hole": 0.89, "range_of_the_like_atoms'_initial-state_shifts_from_this_one_eV": [0.0, 0.13], "correction_for_the_hole's_images_already_included_eV": -0.01}}, {"line": "Ru 3d5/2", "atom": "Ru4", "which_is": "surface Ru bonded to 6 Al and 4 Ru, and to 2 C of the species", "atoms_like_it_with_itself": 1, "bond_lengths_ang": {"Al": [2.55, 2.6, 2.6, 2.62, 2.69, 2.73], "Ru": [3.0, 3.03, 3.1, 3.11], "species C": [2.17, 2.31]}, "height_over_the_clean_face's_outermost_heavy_atom_ang": 0.2, "binding_energy_eV": {"r²SCAN": 278.98, "RPBE": 278.99, "PBEsol": 278.96}, "shifts": [{"from": "the substrate's own line", "eV": {"r²SCAN": 0.31, "RPBE": 0.29, "PBEsol": 0.28}, "initial-state_part_in_r²SCAN_eV": 0.32, "final-state_part_in_r²SCAN_eV": -0.01}], "in_r²SCAN": {"bader_charge_without_and_with_the_hole_e": [-1.3, -1.24], "correction_for_the_hole's_images_already_included_eV": 0.0}}, {"line": "Al 2p3/2", "atom": "Al5", "which_is": "surface Al bonded to 6 Ru and 3 Al, and to S of the species", "atoms_like_it_with_itself": 1, "bond_lengths_ang": {"Ru": [2.39, 2.43, 2.54, 2.54, 2.6, 2.64], "Al": [2.75, 2.83, 2.97], "species S": [2.45]}, "height_over_the_clean_face's_outermost_heavy_atom_ang": -0.2, "binding_energy_eV": {"r²SCAN": 72.28, "RPBE": 72.31, "PBEsol": 72.25}, "shifts": [{"from": "the substrate's own line", "eV": {"r²SCAN": 0.66, "RPBE": 0.6, "PBEsol": 0.58}, "initial-state_part_in_r²SCAN_eV": 0.76, "final-state_part_in_r²SCAN_eV": -0.1}], "in_r²SCAN": {"bader_charge_without_and_with_the_hole_e": [2.06, 0.82], "correction_for_the_hole's_images_already_included_eV": 0.0}}, {"line": "Ru 3d5/2", "atom": "Ru6", "which_is": "surface Ru bonded to 6 Al and 4 Ru, and to C of the species", "atoms_like_it_with_itself": 2, "bond_lengths_ang": {"Al": [2.55, 2.56, 2.61, 2.62, 2.63, 2.64], "Ru": [2.93, 2.97, 3.01, 3.08], "species C": [2.15]}, "height_over_the_clean_face's_outermost_heavy_atom_ang": 0.1, "binding_energy_eV": {"r²SCAN": 278.83, "RPBE": 278.85, "PBEsol": 278.82}, "shifts": [{"from": "the substrate's own line", "eV": {"r²SCAN": 0.16, "RPBE": 0.14, "PBEsol": 0.14}, "initial-state_part_in_r²SCAN_eV": 0.17, "final-state_part_in_r²SCAN_eV": -0.01}], "in_r²SCAN": {"bader_charge_without_and_with_the_hole_e": [-1.42, -1.32], "range_of_the_like_atoms'_initial-state_shifts_from_this_one_eV": [0.0, 0.06], "correction_for_the_hole's_images_already_included_eV": 0.0}}, {"line": "Ru 3d5/2", "atom": "Ru7", "which_is": "surface Ru bonded to 6 Al and 4 Ru, and to S of the species", "atoms_like_it_with_itself": 1, "bond_lengths_ang": {"Al": [2.54, 2.59, 2.6, 2.63, 2.66, 2.72], "Ru": [2.93, 3.07, 3.07, 3.09], "species S": [2.34]}, "height_over_the_clean_face's_outermost_heavy_atom_ang": 0.2, "binding_energy_eV": {"r²SCAN": 278.9, "RPBE": 278.92, "PBEsol": 278.89}, "shifts": [{"from": "the substrate's own line", "eV": {"r²SCAN": 0.23, "RPBE": 0.21, "PBEsol": 0.21}, "initial-state_part_in_r²SCAN_eV": 0.26, "final-state_part_in_r²SCAN_eV": -0.03}], "in_r²SCAN": {"bader_charge_without_and_with_the_hole_e": [-1.45, -1.34], "correction_for_the_hole's_images_already_included_eV": 0.0}}], "agreement_of_the_functionals": {"shifts_whose_sign_they_agree_on": 7, "shifts_whose_sign_they_disagree_on": 0, "their_mean_span": "0.09 eV, or 9% of the shifts' mean size"}, "clean_face's_top_atoms'_binding_energies_in_r²SCAN_eV": ["Ru bonded to 6 Al and 4 Ru, 0.0 Å deep: 278.53", "Al bonded to 6 Ru and 4 Al, 0.0 Å deep: 71.71", "Al bonded to 8 Ru and 6 Al, 2.1 Å deep: 71.68", "Ru bonded to 8 Al and 6 Ru, 2.1 Å deep: 278.81"], "structure": {"about": "In Å, with z along the outward normal. The atoms with lines are numbered, and the rest of the species and the slab's nearest atoms follow.", "cell_ang": [[11.907, 0.0, 0.0], [-5.954, 8.42, 0.0], [0.0, 0.0, 20.0]], "atoms": ["S1 0.00 0.00 0.00", "C2 -1.86 -0.04 -0.16", "C3 -1.22 -2.43 0.15", "Ru4 -2.08 -2.93 -1.77", "Al5 -0.54 -0.89 -2.22", "Ru6 -2.10 1.21 -1.89", "Ru7 0.83 1.22 -1.82", "C -2.29 -1.49 0.01", "C 0.13 -1.92 -0.15", "H -3.17 -1.65 0.62", "H -1.31 -3.28 0.82", "H 0.95 -2.22 0.51", "H -2.27 0.60 0.63", "Ru 0.95 -2.92 -1.86", "Ru 0.94 -0.84 -4.10", "Ru -2.09 -0.85 -4.08", "Al -3.56 -0.87 -1.98", "Al -3.56 3.32 -2.02", "Al 2.42 -0.80 -2.02", "Al -0.61 3.38 -1.98", "Al -3.57 -5.05 -1.98", "Al -3.54 1.28 -4.06", "Al -0.59 1.28 -4.03", "Al -0.56 -5.06 -1.99", "Al -0.59 -2.97 -4.01", "Al 2.39 1.28 -4.05", "Al -3.57 -2.96 -4.06", "Ru -5.07 1.23 -2.00", "Ru -5.07 -2.95 -1.97", "Ru 3.89 1.27 -1.96", "Ru -2.06 3.39 -4.07", "Ru 0.90 3.36 -4.05", "Ru -2.06 -5.04 -4.04"]}, "run_times": ["the ground state of a slab in VASP, in PBEsol and then RPBE and then r²SCAN (73 atoms): 602 s on 16 vCPUs (Intel Xeon).", "a core hole of a slab in VASP, in PBEsol and then RPBE and then r²SCAN, 7 runs (73 atoms): 661 to 933 s each on 16 vCPUs (AMD EPYC, Intel Xeon)."]}